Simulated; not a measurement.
{"formula": "TcIBr3", "space_group": "Cc", "property": "electric field gradients and quadrupole couplings", "method": {"name": "r²SCAN+rVV10", "program": "dft", "known_error": "In our tests on 74 crystals, none a known magnet or with a U, 83 quadrupole couplings lay typically 10% from the measured ones, but small ones can be far off, and in four salts with nearly degenerate d orbitals Fe's Mössbauer splittings were mostly 1.6 to 3 times too large."}, "notes": ["The gradients are for atoms at rest. Vzz is the tensor's principal value of largest size. A coupling is the size of eQVzz/h, for the isotope's tabulated quadrupole moment Q (Stone, IAEA, INDC(NDS)-0833, 2021). A site's number counts its element's sites in the structure's order.", "Spin–orbit coupling is left out, which can move the gradients at and beside I. In our tests it moved some heavy elements' by next to nothing, and Bi's in Bi₂Se₃ by over half.", "The gradients are those of the magnetic state, whose order, uneven filling of the orbitals or slight distortion can give a site a gradient or an asymmetry that the structure's symmetry forbids. Where it makes a site's atoms differ, the largest is given. An NQR line leaves out the hyperfine field of that order, which would split it.", "The remaining notes are on the crystal's structure and ground state.", "Without a U, the gap in r²SCAN+rVV10 of a compound with moments on an open d shell can be several times too narrow.", "With spin–orbit coupling a gap in r²SCAN+rVV10 is usually too narrow, so it needn't be nearer the real one than the gap without.", "r²SCAN+rVV10 can choose the wrong magnetic order, or give one to a crystal that really has none."], "structure": {"cell": {"a": 7.506, "b": 15.547, "c": 6.373, "beta": 123.68}, "sites": [["Tc", "4a", 0, 0.0685, 0], ["I", "4a", 0.2557, 0.1818, 1.0051], ["Br", "4a", 0.2272, 0.0559, 0.4764], ["Br", "4a", 0.2625, 0.3256, 0.4949], ["Br", "4a", 0.2685, 0.4444, 0.0242]], "relaxed_in": "r²SCAN+rVV10", "starting_structure": "a calculated one from the Alexandria database"}, "values": {"sites": {"Tc": {"Vzz_1e21_V_per_m2": 2.37, "asymmetry": 0.45, "isotope": "99Tc", "quadrupole_coupling_size_MHz": 7.41, "highest_NQR_line_MHz": 1.21}, "I": {"Vzz_1e21_V_per_m2": 49.4, "asymmetry": 0.29, "isotope": "127I", "quadrupole_coupling_size_MHz": 822, "highest_NQR_line_MHz": 243}, "Br1": {"Vzz_1e21_V_per_m2": -30.4, "asymmetry": 0.45, "Vzz_axis": "at 89° to its shortest bond (to Tc)", "isotope": "79Br", "quadrupole_coupling_size_MHz": 227, "highest_NQR_line_MHz": 117}, "Br2": {"Vzz_1e21_V_per_m2": 34.3, "asymmetry": 0.16, "Vzz_axis": "towards a neighbouring Tc", "isotope": "79Br", "quadrupole_coupling_size_MHz": 256, "highest_NQR_line_MHz": 129}, "Br3": {"Vzz_1e21_V_per_m2": -30.4, "asymmetry": 0.46, "isotope": "79Br", "quadrupole_coupling_size_MHz": 227, "highest_NQR_line_MHz": 117}}}, "ground_state": {"method": "r²SCAN+rVV10", "program": "dft", "energy_above_hull_meV_per_atom": 6, "magnetic_order": "antiferromagnetic"}, "notes_on_the_results": {"notes": ["By Löwdin's projections, Br1's p orbital along the axis of Vzz holds 1.91 electrons, and the two across it 1.67 each on average; Br2's p orbital along the axis of Vzz holds 1.55 electrons, and the two across it 1.87 each on average; Br3's p orbital along the axis of Vzz holds 1.92 electrons, and the two across it 1.67 each on average. These counts move charge from anions to cations, so they compare only between sites with like neighbours, and to about 0.03 electron. In our tests such counts followed large changes of a gradient, but not always those of about 10%."]}, "run_times": {"this_property": ["r²SCAN+rVV10 single point with electric field gradients (20 atoms, 72 k-points, spin-polarised): 61 s on 16 vCPUs (Intel Xeon).", "r²SCAN+rVV10 single point (20 atoms, 72 k-points, spin-polarised): 53 s on 16 vCPUs (AMD EPYC).", "Together these used 30 vCPU-minutes."]}}